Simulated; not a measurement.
{"formula": "ZnV2O6", "space_group": "C2/m", "property": "point defect", "of": {"defect": "Ni on Zn's site"}, "method": {"name": "r²SCAN supercell at one k-point, searched from several starting structures in PBEsol, corrected for its size, and set against HSE06's band edges, with the energies of the states that are stable or nearly so from a larger supercell of 144 atoms", "program": "VASP 6.6.1, with our DFT code for the band edges and the permittivity, our DFT code for the search for higher spins, and pydefect 0.10.1 for the correction", "known_error": "Twenty-nine levels of Ti to Cu, nearly all in tetrahedral semiconductors, were 0.2 eV from measured ones on average, but both in gaps of over 3.5 eV were 0.8 too high; formation energies were 0.5 eV off for Schottky and Frenkel pairs, nearly all in halides, and a like calculation of neutral oxygen vacancies was 0.8 eV off; those tests had no larger supercell."}, "notes": ["Charges from +2 to −2 were calculated, in a supercell of 72 atoms whose images lie 9.6 Å apart. There, at one mean-value k-point, away from Γ, VASP relaxed 27 defect structures with PBEsol, and then, with r²SCAN, the best at each charge that the defect held. A relaxation stops, often at its first step in the second functional, once it is predicted to gain under 4 meV more in the first or 8 meV in the second, and that gain is counted. One that runs out of steps may have up to 50 meV left. The size correction (after Kumagai and Oba) uses a static permittivity of 10 to 27 by axis.", "Where Ni has a partly filled d or f shell, its levels are less sure, since r²SCAN misplaces such a shell.", "An electron that might trap itself beside it wasn't sought. Only the nearest neighbours are listed, so longer bonds may be left out. In such a compound of V, HSE06's gap may be too wide as well as too narrow, and the levels' depths err with it. The edges' error also passes into the formation energies of charged states, and of those with a shallow or localised carrier.", "The remaining notes are on the crystal's structure and ground state.", "A measured crystal that otherwise matches it is reported with a distortion to a lower symmetry, which the calculated one lacks.", "In our tests on thirteen oxides of pentavalent V, the gap in r²SCAN was from 13% narrower than the measured one to 30% wider, and more often wider."], "values": {"host_band_gap_eV": 3.81, "stable_charges": null, "transition_levels": [{"charges": "+2/+1", "above_valence_band_eV": null, "below_conduction_band_eV": null}, {"charges": "+1/0", "above_valence_band_eV": 1.06, "below_conduction_band_eV": 2.76}, {"charges": "0/-1", "above_valence_band_eV": 3.21, "below_conduction_band_eV": 0.6}], "formation_energy_with_fermi_level_at_valence_band_top_eV": {"+2": null, "+1": -0.95, "0": 0.11, "-1": 3.32}, "formation_energy_with_fermi_level_in_mid_gap_eV": 0.11, "growth_for_these_energies": {"favours_the_defect": "most", "chemical_potentials_from_elements_at_0_K_eV": {"Ni": -1.75, "Zn": -2.57}, "in_equilibrium_with": ["the phases into which the crystal would decompose, in its place", "solid NiV₂O₆ from the Materials Project"]}, "unpaired_electrons": {"+2": 0, "+1": 1, "0": 2, "-1": 1}, "capture_of_a_carrier": {"charge_before": 1, "captures": "electron", "zero_phonon_line_eV": 2.76, "relaxation_energy_eV": 0.75, "mean_phonon_energy_meV": 75, "huang_rhys_factor": null, "classical_barrier_to_nonradiative_capture_eV": null, "emission_peak_if_radiative_eV": 2.01, "emission_width_at_300_K_eV": 0.59}}, "structure": {"cell": {"a": 9.265, "b": 3.478, "c": 6.632, "beta": 110.34}, "sites": [["Zn", "2a", 0, 0, 0], ["V", "4i", 0.1958, 0, 0.6607], ["O", "4i", 0.0379, 0, 0.7276], ["O", "4i", 0.3059, 0, 0.4325], ["O", "4i", 0.3458, 0, 0.8888]], "relaxed_in": "r²SCAN", "starting_structure": "a calculated one from the Materials Project"}, "ground_state": {"method": "r²SCAN", "program": "our DFT code", "energy_above_hull_meV_per_atom": 4, "magnetic_order": "none"}, "notes_on_the_results": {"notes": ["Aligned by the mean electrostatic potential, HSE06's valence-band top lies 0.71 eV below r²SCAN's, and its conduction-band bottom 0.53 eV above r²SCAN's, whose gap is 2.58 eV with the supercell's settings. Unless it is said below, a deep level stays put while those edges move, so its depth changes by that edge's shift.", "With r²SCAN, VASP also relaxed the states that are stable or nearly so in a larger supercell, of 144 atoms whose images lie 12.6 Å apart, and corrected them likewise. That changed their energies by +0.05 eV at +2, +0.03 eV at +1, +0.01 eV at 0, −0.01 eV at −1 and +0.01 eV at −2. The results include those changes, while the structures, the relaxation that follows a capture and any other state's energy are the first cell's. Counting from the valence-band top, the first cell alone gave (+2/+1) at 0.44 eV; (+1/0) at 1.08 eV; (0/−1) at 3.24 eV. Not all of that is settled.", "At a charge of 0, with two unpaired electrons and 82% of the atoms' spin on one Ni, it has 6 O at 1.95 to 2.10 Å, where Zn had 6 O at 1.96 to 2.21 Å. At a charge of −1, with one unpaired electron and 57% of the atoms' spin on one Ni, it has 6 O at 1.91 to 2.16 Å, where Zn had 6 O at 1.96 to 2.21 Å. At a charge of +1, with one unpaired electron and 66% of the atoms' spin on one Ni, it has 6 O at 1.85 to 2.01 Å, where Zn had 6 O at 1.96 to 2.21 Å. At a charge of +2, it has 6 O at 1.88 Å, where Zn had 6 O at 1.96 to 2.21 Å.", "These energies put the crystal 5 meV per atom above its competing phases of other formulas, which is within the functional's error, so it is taken as level with them, which narrows the chemical potentials' range or fixes them.", "Where a closed shell's last filled and first empty orbitals lay close in energy and were at least partly localised, our DFT code relaxed it in r²SCAN both without spin and as a triplet, in the first supercell. For the charge of −2, where they lay 0.07 eV apart, the triplet puts an electron into the conduction band, and so isn't counted as a state of the defect; its total energy is 0.70 eV lower than the closed shell's. With the true, wider gap the defect might hold such a triplet, so the spin at −2 is unsure in r²SCAN. The spins' order may differ in the larger supercell, where they weren't compared. No state with opposed spins and no net moment was sought.", "For the charge of −2 the higher spin is passed over only for how its spread carriers are counted. With the true, wider gap the defect might hold them otherwise than in r²SCAN, and that spin might then be the lower. So the energy at a charge of −2 turns on that, and isn't settled. That leaves the list of stable charges unsettled.", "At a charge of +1 the defect can capture an electron from the conduction-band bottom, which frees 2.76 eV. The atoms then move, by 4.5 amu^½ Å in mass-weighted distance, and give 0.75 eV to phonons, so the emission peaks at 2.01 eV. Of that relaxation, 0.23 eV is the correction for the cell's size, mostly for the ions' polarisation beyond it. The motion and its forces are only those within the cell. By the forces that set off that motion, the phonons' mean energy is 75 meV. That makes the band 0.56 eV wide at half its height in the cold, and 0.59 eV at 300 K. The classical barrier to capture and the Huang–Rhys factor are too sensitive to the small forces that were left on the initial structure to be given. Any error in HSE06's gap passes into these energies. Stiff modes rule the phonons' mean energy, and far softer ones the atoms' motion, so a Huang–Rhys factor made from that energy couldn't be trusted. This isn't the light of a transition within Ni's own d or f shells, which wasn't calculated. The electron is taken from its band's edge, though by this method it first traps itself in this crystal, by 0.42 eV, which would lower the zero-phonon line by as much. In our tests in GaN, this method's emission peaks were 0.15 to 0.9 eV too low.", "This method gives each carrier all of its band edge's move from r²SCAN to HSE06, or none of it, though a carrier may really take a part. Carriers that several atoms near the defect share, or that spread widely only in the larger supercell, are given none, which may leave the calculated state too low at a charge of +2 and +1. So the energy at a charge of +2 turns on that, and isn't settled. That leaves the list of stable charges and the level (+2/+1) unsettled.", "These numbers aren't settled, and are only for information. The charges that came out stable are +2, +1, 0 and −1. With the Fermi level at the valence-band top, the formation energy came out at −1.37 eV at a charge of +2 and 7.42 eV at −2. Counted from the valence-band top, the runs put the level (+2/+1) at 0.42 eV.", "O₂ is taken as no richer than at 1000 K and 1 bar, and all else is at 0 K. With the Fermi level less than 0.95 eV above the valence-band top, or less than 0.49 eV below the conduction-band bottom, its energy is below zero, so it would form until it had pushed the Fermi level back."]}, "run_times": {"this_property": ["Our DFT code, r²SCAN single point (9 atoms, 108 k-points): 6 s on 4 vCPUs (AMD EPYC).", "Our DFT code, HSE06 single point with band energies (9 atoms, 108 k-points, bands at 6 k-points): 59 s on 16 vCPUs (AMD EPYC).", "Our DFT code, r²SCAN single point with band energies (9 atoms, 240 k-points, bands at 4 k-points): 9 s on 4 vCPUs (AMD EPYC).", "Our DFT code, r²SCAN DFPT Γ-point phonons, permittivity and Born charges with their ground state (9 atoms, 144 k-points, further k-points of its own for the field's response): 16 s on 16 vCPUs (AMD EPYC).", "pydefect, finite-size charge corrections, 35 runs: 2 to 4 s each on 4 vCPUs, summing to 88 s.", "Our DFT code, r²SCAN relaxation of a supercell's atoms, to compare its spins, 2 runs (72 atoms, 1 k-point): 60 s (3 steps) and 4.9 min (spin-polarised, 5 steps) on 4 vCPUs (Intel Xeon).", "Its runs, timed or not, include those on the perfect crystal, and any on an element, but not those behind its hull of competing phases."]}}